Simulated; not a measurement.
{"film": "amorphous In–Ga–Zn oxide (In:Ga:Zn = 5:1:6)", "defect": "one added H", "method": "Plane-wave PAW DFT in VASP 6.6.1, with the potentials In_d, Ga_d_GW, Zn, O and H, at 450 eV, in a periodic amorphous cell of about 72 metal atoms, made self-consistent at the one k-point (¼, ¼, ¼). Each run begins with a rough one in PBEsol, which in a charged cell gives a BRMIX warning, as it starts from neutral atoms. Every run is a single point at a structure that r²SCAN relaxed in our DFT code, in a cell that a learned potential had quenched. A defect's structure is a minimum from a search about one site. It needn't be the lowest there, nor its charge the stable one. The cell has one defect for about 100 O, and a uniform background cancels any charge. Its O are matched to the perfect film's by the least movement, which also names any vacant site, and a distance from the defect is from the nearest of that site and its H. r²SCAN and LAK are meta-GGAs, and HSE06 is a screened hybrid. A quadrupole coupling, as NMR sees it, is C_Q = eQV_zz/h, where V_zz is the largest principal value in size of the electric field gradient at the nucleus, with the atoms at rest and no spin. η is that tensor's asymmetry, from 0 to 1, and near 1 the sign of C_Q means little. Q is 2.85783 for ²H, −25.58 for ¹⁷O, 772 for ¹¹⁵In, 107 for ⁷¹Ga and 122 for ⁶⁷Zn, in mb (Pyykkö, Mol. Phys. 116, 1328, 2018), the last good to 8%. The cores are frozen, so their polarisation is left out. The atoms described are any H, any hydroxyl's O, the nearest metal to any H on metal and, where electrons are trapped, the nearby metal or pair of metals whose spheres gain most s electrons in r²SCAN. Beside an H, those must also match the metals that hold the electrons in our DFT code. If that leaves no O or no metal, the most changed one is added, which is that within 4 Å whose 1s level the defect moves most, up or down. In, Ga and Zn count as bonded to O within 2.65, 2.35 and 2.5 Å, and to H within 2.45, 2.2 and 2.25, and H to O within 1.3.", "film's_making": "The film is modelled by 7 cubic, periodic and stoichiometric cells of 162 atoms, with no surface and no hydrogen of their own. A learned potential cooled each from a melt, at 10 K/ps from 1,900 to 700 K, at no pressure. 1 more of this film's cells was dropped for beginning to crystallise. r²SCAN relaxed the cells to zero pressure, though a cube keeps a shear stress of about 1 GPa, and aged them: it put a vacancy (neutral, and +2) or a proton at each O, or a hydride beside each metal atom, relaxed, undid that and relaxed again, and kept any form that was over 0.04 eV lower with no O–O or metal–metal bond. A wider search can still find lower ones. A sputtered or ALD film isn't made so, and its structure may differ.", "known_errors": "Against PySCF's r²SCAN with all electrons in 11 small molecules, the gradients at In, Ga and Zn were on average 10 to 12% too small with the usual potentials, and 2 to 4% with semicore ones, which free the next s and p shells. With either they were about 4% too small at O, and 3% too large at H. In four cells of amorphous InGaZnO₄, semicore potentials raised In's by 10%, Ga's by 9% and Zn's by 4%. No value here is corrected for that. In five defects' cells with the usual potentials, a cutoff of 600 eV or four k-points moved an element's in r²SCAN by under 1% on average. No larger cell was tried, and no second code has repeated a film.", "lab_check": "Against seven measured couplings of Zn, Ga and O in crystalline oxides and hydroxides, r²SCAN's median miss was 20%, which misses our bar of 15%, LAK's 20% and HSE06's 18%. r²SCAN's were 20 to 26% too small at three Ga, 43% at the one Zn, and up to 17% too large at three O. With semicore potentials, which we tried afterwards, its median miss was 18%. We found none at In or H, or in a film.", "series": "Quadrupole couplings: added H atoms in amorphous In–Ga–Zn oxide (In:Ga:Zn = 5:1:6)", "cell": {"name": "cell 4, site 115", "atoms_with_no_defect": "In30 Ga6 Zn36 O90", "side_Å": 12.75, "film's_density_g/cm³": 6.14}, "charge": "+1", "hydrogen_is": "a hydroxyl", "atoms_within_4_Å_of_the_defect_or_described_below,_by_their_numbers_in_this_cell,_xyz_in_Å": "H 162: 0.00 0.00 0.00; O 152: -0.05 0.95 -0.19; O 72: 1.93 -0.84 0.38; O 107: -1.21 -1.18 1.39; O 80: -0.37 -1.30 -1.83; Zn 66: -1.16 0.82 1.78; In 0: 2.07 1.22 -0.33; In 6: -1.06 0.75 -2.14; Zn 44: 1.46 -1.84 -1.17; In 21: 0.73 -2.18 1.93; In 5: -1.39 -2.76 -0.59; O 133: 0.55 -3.26 0.14; O 142: 0.10 1.71 2.95; O 125: -3.04 0.65 -1.44; O 115: 2.49 1.70 1.64; O 155: -2.38 2.25 1.14; O 75: -1.20 2.88 -2.00; O 123: 0.74 1.33 -3.41; O 136: 3.39 0.45 -1.73; O 91: 2.07 -0.98 3.15; Zn 55: 3.48 -0.94 1.58; Ga 35: -2.92 -1.51 2.17; Zn 67: 1.77 0.87 3.44", "nuclei": [{"nucleus": "²H of atom 162", "is": "a hydroxyl's H", "neighbours_(and_how_many_O_each_metal_has)": "nearest O at 0.973 and 2.14 Å; its O has In at 2.15 Å (5 O), In at 2.20 Å (6 O), Zn at 2.27 Å (5 O)", "C_Q_MHz": {"r²SCAN": 0.271, "LAK": 0.271, "HSE06": 0.273}, "η": {"r²SCAN": 0.02, "LAK": 0.02, "HSE06": 0.02}}, {"nucleus": "¹⁷O of atom 152", "is": "a hydroxyl's O", "neighbours_(and_how_many_O_each_metal_has)": "In at 2.15 Å (5 O), In at 2.20 Å (6 O), Zn at 2.27 Å (5 O); H at 0.973 Å", "from_the_defect_Å": 0.97, "in_the_perfect_film": "Zn at 1.95 Å (4 O), In at 2.04 Å (5 O), In at 2.09 Å (6 O)", "moved_from_there_Å": 0.31, "in_the_perfect_film_in_r²SCAN": {"C_Q_MHz": 4.4, "η": 0.27}, "C_Q_MHz": {"r²SCAN": -5.26, "LAK": -5.64, "HSE06": -5.22}, "η": {"r²SCAN": 0.15, "LAK": 0.13, "HSE06": 0.17}}, {"nucleus": "¹¹⁵In of atom 0", "is": "the most changed metal within 4 Å", "neighbours": "O at 2.06, 2.06, 2.14, 2.15 and 2.18 Å; nearest metal Zn at 3.18 Å", "from_the_defect_Å": 2.43, "in_the_perfect_film": "O at 2.04, 2.09, 2.09, 2.18 and 2.20 Å; nearest metal Zn at 3.16 Å", "moved_from_there_Å": 0.11, "in_the_perfect_film_in_r²SCAN": {"C_Q_MHz": -141, "η": 0.82}, "C_Q_MHz": {"r²SCAN": 167, "LAK": 168, "HSE06": 179}, "η": {"r²SCAN": 0.66, "LAK": 0.65, "HSE06": 0.64}}], "other_atoms_within_4_Å": {"columns": "the atom (and its neighbours), its distance from the defect in Å, C_Q in MHz in the perfect film in r²SCAN, the same here in r²SCAN, LAK and HSE06, and η here in r²SCAN", "rows": ["O 72 (In2Zn2) 2.14 2.42 2.48 2.25 2.65 0.82", "O 107 (In2GaZn) 2.19 -2.60 -2.64 -2.50 -2.79 0.88", "O 80 (In2Zn2) 2.27 1.10 1.06 0.97 1.15 0.54", "Zn 66 (5 O, was 4 O) 2.28 10.3 21.4 22.0 22.1 0.23", "In 6 (6 O) 2.50 -91 -94 -94 -100 0.89", "Zn 44 (4 O) 2.63 27.9 26.9 27.6 27.5 0.89", "In 21 (6 O) 3.01 -198 202 200 212 0.98", "In 5 (6 O) 3.15 -164 -150 -148 -158 0.62", "O 133 (In3Zn) 3.31 -3.71 -3.59 -3.41 -3.77 0.71", "O 142 (Zn4) 3.41 -1.99 -1.78 -1.64 -1.84 0.69", "O 125 (InGaZn) 3.42 4.89 4.97 4.54 5.25 0.29", "O 115 (InGaZn2) 3.43 2.89 3.05 2.92 3.17 0.75", "O 155 (In2Zn2) 3.47 -3.41 -3.49 -3.29 -3.75 0.47", "O 75 (In2Zn2) 3.71 1.62 1.46 1.42 1.49 0.10", "O 123 (In2Zn2) 3.73 2.80 2.72 2.62 2.83 0.77", "O 136 (In2Zn) 3.83 5.18 5.08 4.78 5.28 0.65", "O 91 (InZn3) 3.89 1.90 2.11 1.90 2.25 0.38", "Zn 55 (4 O) 3.93 25.8 24.9 25.5 25.1 0.71", "Ga 35 (4 O) 3.94 15.9 18.7 18.9 19.3 0.06", "Zn 67 (4 O) 3.97 28.8 29.4 29.9 30.0 0.27"]}, "run_times": ["r²SCAN ground state, with core levels and field gradients, in VASP, 2 runs (162 to 163 atoms): 485 to 558 s each on 16 vCPUs (AMD EPYC, Intel Xeon).", "LAK ground state, with core levels and field gradients, in VASP (163 atoms): 978 s on 16 vCPUs (AMD EPYC).", "HSE06 ground state, with core levels and field gradients, in VASP (163 atoms): 2,964 s on 16 vCPUs (Intel Xeon)."]}